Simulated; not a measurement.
{"formula": "RhSn", "space_group": "P2_13", "property": "orbital make-up of the electronic states", "method": {"name": "r²SCAN, with Löwdin's projections of the states", "program": "our DFT code", "known_error": "In our tests on 61 crystals, our DFT code and VASP agreed within 0.05 eV on a centre and 1 point on a share nine times in ten, but another choice of orbitals often changes a share by 10 to 60% of itself, and typically moves a centre by 0.1 eV, or by 0.3 for an early metal's d and 0.7 for a metal's p."}, "notes": ["Our DFT code projects the states on free atoms' orbitals, made orthogonal by Löwdin's method, and our own script averages over energy, so counts and shares are approximate.", "A shell's centre is the mean energy of the middle 80% of its filled states, over all its element's atoms, and its marks are the means around their 10% and 90% points. Its count includes its share of the bonds, so a formally empty shell has one too.", "Energies are from the Fermi level, and states are counted down to −12 eV, or −17 for Sn 5s and Sn 5p. A shell may have gaps between its marks, so its centre is a mean and needn't be a level. Weight in a distant band can pull a mark far out, and the centre too.", "Densities of states are of both spins, and are converged to about 5%, except beside narrow peaks and in dips. Those at the Fermi level are averaged over about 0.1 eV, so beside a steep edge they take in its tail.", "The rest of the states lies in shells that aren't named, such as most elements' outer s, or in no orbital, as between the atoms. Most metals' empty p shells aren't projected on, so their neighbours' counts and shares take in part of that weight.", "These states are calculated without spin–orbit coupling, which would split Sn 5p.", "The remaining notes are on the crystal's structure and ground state.", "A real form can lie above another if it is made at high pressure or temperature. DFT can also misrank two forms, as r²SCAN puts rutile above anatase, and hcp Co above bcc."], "caution": "The crystal's structure or ground state is in some doubt; see the notes after the results.", "values": {"filled_shells": {"Rh 4d": {"electrons_per_atom": 8.5, "centre_eV": -2.47, "lower_mark_eV": -4.7, "upper_mark_eV": -0.8}, "Sn 5s": {"electrons_per_atom": 1.3, "centre_eV": -8.19, "lower_mark_eV": -10.6, "upper_mark_eV": -3.3}, "Sn 5p": {"electrons_per_atom": 2.5, "centre_eV": -4.16, "lower_mark_eV": -8.2, "upper_mark_eV": -1.2}}, "states_at_the_fermi_level_per_eV_per_atom": 0.22, "mean_states_per_eV_per_atom_in_ranges_from_the_fermi_level": {"−1.5 to 0 eV": 0.78, "−0.3 to 0 eV": 0.53, "0 to 0.3 eV": 0.12, "0 to 1.5 eV": 0.31}, "shares_at_the_fermi_level_percent": {"Rh 4d": 65, "Sn 5p": 25, "Sn 5s": 5, "the rest": 5}, "states_at_the_fermi_level_per_eV_per_atom_of_its_element": {"Rh 4d": 0.28, "Sn 5s": 0.022, "Sn 5p": 0.11}}, "structure": {"cell": {"a": 5.154}, "sites": [["Rh", "4a", 0.1055, 0.1055, 0.1055], ["Sn", "4a", 0.4101, 0.4101, 0.4101]], "relaxed_in": "r²SCAN", "starting_structure": "a measured one from the Crystallography Open Database"}, "ground_state": {"method": "r²SCAN", "program": "our DFT code", "energy_above_hull_meV_per_atom": 27, "magnetic_order": "none"}, "notes_on_the_results": {"notes": ["Within 1.5 eV of the Fermi level the density of states, per eV and atom and averaged over about 0.1 eV, is highest (1.33) at the lower end of that range. Within 1.5 eV of the Fermi level it is lowest (0.11) at +0.15 eV.", "The remaining notes are on the crystal's structure and ground state.", "The crystal lies 27 meV per atom above another structure of this formula, one built by analogy with a form of RhGe, in space group Pnma."]}, "run_times": {"this_property": ["Our DFT code, r²SCAN single point with density of states (8 atoms, 7×7×7 k-mesh, 13×13×13 k-mesh for the density of states): 47 s on 4 vCPUs (AMD EPYC)."]}}